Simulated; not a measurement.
{"formula": "Bi3VO7", "space_group": "P-1", "property": "surface energy and band edges", "of": {"face": "(0 0 1)", "termination": "Bi, with O at 0.13 Å beneath it as cut"}, "method": {"name": "r²SCAN on a slab, with HSE06 for the band edges that are marked so", "program": "dft", "known_error": "In our tests on ten faces, ionisation energies were on average 0.4 eV off in HSE06 and 0.8 in r²SCAN, and up to 1.1 and 1.7 too low (MgO), and seven faces' affinities 0.3 and 0.4 eV off on average, and up to 0.9 and 1.2; the surface energy is untested."}, "notes": ["The cut breaks 12.2 Bi–O (2.28 to 2.62 Å) bonds per nm², for the two new faces together.", "The slab is bare and stoichiometric. A learned potential (PET-OMat) chose its cut and starting positions, from which r²SCAN relaxed it, with its middle held. A reconstruction may have been missed.", "The remaining notes are on the crystal's structure and ground state.", "Another structure of this formula is level with the crystal within the error of learned potentials' estimate, and it wasn't calculated. The estimate rests on a structure that a learned potential relaxed, and DFT didn't.", "With spin–orbit coupling a gap in r²SCAN is usually too narrow, so it needn't be nearer the real one than the gap without."], "caution": "Some of these results are doubtful; see the notes after them.", "structure": {"cell": {"a": 5.735, "b": 8.55, "c": 14.206, "alpha": 81.47, "beta": 86.57, "gamma": 88.27}, "sites": [["Bi", "2i", 0.1842, 0.0118, 0.3929], ["Bi", "2i", 0.1896, 0.2445, 0.1292], ["Bi", "2i", 0.248, 0.6114, 0.3097], ["Bi", "2i", 0.257, 0.8641, 0.0445], ["Bi", "2i", 0.2928, 0.7343, 0.6562], ["Bi", "2i", 0.3324, 0.0754, 0.7865], ["V", "2i", 0.2414, 0.4605, 0.8669], ["V", "2i", 0.2605, 0.3115, 0.5488], ["O", "2i", 0.0199, 0.0531, 0.0838], ["O", "2i", -0.0064, 0.8292, 0.7334], ["O", "2i", 0.0136, 0.2346, 0.617], ["O", "2i", 0.0311, 0.4176, 0.7942], ["O", "2i", 0.1389, 0.6215, 0.9189], ["O", "2i", 0.1736, 0.9266, 0.5559], ["O", "2i", 0.2414, 0.5051, 0.5368], ["O", "2i", 0.302, 0.2478, 0.4371], ["O", "2i", 0.3038, 0.2974, 0.9461], ["O", "2i", 0.3223, 0.8178, 0.2139], ["O", "2i", 0.5134, 0.4859, 0.2046], ["O", "2i", 0.5098, 0.117, 0.2714], ["O", "2i", 0.5114, 0.7535, 0.3804], ["O", "2i", 0.4876, 0.9645, 0.915]], "relaxed_in": "r²SCAN", "starting_structure": "a calculated one from the Open Quantum Materials Database", "slab": {"atoms": 88, "thickness_A": 28.1, "surface_cell": {"a": 5.74, "b": 8.55, "gamma": 88.3}}}, "values": {"surface_energy_J_per_m2": 0.36, "ionisation_energy_eV": 6.15, "electron_affinity_eV": 3.2, "ionisation_energy_hse06_eV": 6.62, "electron_affinity_hse06_eV": 2.78, "gap_at_face_eV": 2.94, "tensile_surface_stress_averaged_over_directions_N_per_m": 0.4, "outer_atoms_move_out_from_slab_middle_A": {"Bi": -0.36}}, "ground_state": {"method": "r²SCAN", "program": "dft", "energy_above_hull_meV_per_atom": 0, "magnetic_order": "none"}, "notes_on_the_results": {"notes": ["The surface stress isn't converged with thickness: a thinner slab gives 0.0 N/m.", "The values leave out spin–orbit coupling, which takes the crystal's gap from 2.94 to 2.82 eV, and can move both band edges.", "The remaining notes are on the crystal's structure and ground state.", "The ground state's band edges weren't searched for again with spin–orbit coupling, so its gap with that may be too wide.", "Without spin–orbit coupling, a wide gap in r²SCAN of an oxide of Bi is typically within about 10% of the measured edge of absorption."]}, "run_times": {"this_property": ["The learned potential PET-OMat, first guess at the structure, which DFT may not use (44 atoms): 15 s on 4 vCPUs (Intel Xeon).", "The learned potential PET-OMat, screening and relaxations of candidate slabs, 4 runs: from 4.1 min (at most 128 atoms, 1 face) to 30 min (at most 200 atoms, 11 faces) on 16 vCPUs (AMD EPYC), summing to 53 min.", "r²SCAN relaxation in a fixed cell, 2 runs (6 k-points, cell with vacuum): 6 s (44 atoms, 21 steps) and 7 s (88 atoms, 11 steps) on one H100 GPU.", "r²SCAN relaxation in a fixed cell, 3 runs (cell with vacuum): from 49 s (88 atoms, 3 k-points, 9 steps) to 98 s (132 atoms, 3 k-points, 10 steps) on 16 vCPUs (AMD EPYC), summing to 3.7 min.", "r²SCAN single point, 3 runs (44 atoms): from 51 s (24 k-points) to 74 s (12 k-points, cell with vacuum) on 4 vCPUs (Intel Xeon 6975P-C), summing to 3.2 min.", "r²SCAN single point, 6 runs: from 13 s (44 atoms, 6 k-points, cell with vacuum) to 1.9 min (132 atoms, 8 k-points, cell with vacuum) on 16 vCPUs, summing to 5.8 min.", "r²SCAN single point with band energies, 4 runs: from 8 s (44 atoms, 18 k-points, bands at 1 k-point) to 4.1 min (132 atoms, 8 k-points, bands at 22 k-points, cell with vacuum) on 16 vCPUs (AMD EPYC), summing to 5.8 min.", "HSE06 single point with band energies (44 atoms, 18 k-points, bands at 5 k-points): 59 s on 32 vCPUs (AMD EPYC).", "HSE06 single point (44 atoms, 6 k-points, cell with vacuum): 79 s on 16 vCPUs (AMD EPYC).", "Together these used 19 vCPU-hours and 13 s of an H100.", "These runs were for 3 cuts of its faces together."]}}